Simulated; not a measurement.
{"material": "amorphous TiO₂ on InGaAs₂", "family": "amorphous insulators on silicon, germanium and other cubic channels", "design": {"channel": "InGaAs2", "host": "Ti", "guest": null, "share": 0.5, "nitrogen": 0}, "what": "one periodic stack of amorphous TiO₂ and InGaAs₂(001), with two interfaces", "formula": "Ga24In24Ti48As40O108", "method": "A stack is periodic, with two abrupt interfaces on InGaAs₂(001), and has no native oxide, interlayer, hydrogen or fixed charge. Both of the channel's faces end in Ga and In. The insulator has just enough extra anions to take the electrons of the faces' cut bonds. The channel is an unstrained, ordered cell of eight atoms, and not a random alloy. The insulator was melted and quenched between the faces by the learned potential PET-MAD, with every mass set to 25 u, under restraints that keep the channel whole, its back bonds free of anions, the anions apart and the film unpolarised. Then r²SCAN relaxed it for up to about eight steps at one k-point, with the channel's inner planes held, and lined up the two sides by the potentials at their atoms. The insulator's edges are medians over 6 cells of the glass alone, which PET-MAD quenched and r²SCAN relaxed. They are from PBE0 with 1/ε∞ of exact exchange, in one snapshot of PET-MAD's zero-point and 300 K vibrations. The channel's edges are HSE06's at r²SCAN's lattice, with the valence edge raised as spin–orbit coupling raises r²SCAN's. The code is our DFT code, but for the channel's lattice and spin–orbit shift and the glass's ε∞, which are VASP's.", "check_against_measurements": {"summary": "This method failed its check, against internal photoemission from one group on 12 channels and photoemission from seven groups on silicon. Between channels, a change in the insulator's conduction edge over the channel's valence edge was 0.68 eV off (root mean square), where 0.5 was allowed and predicting no change gives 0.70. A change of insulator was 0.69 eV off for electrons, against 0.64, and 0.87 for holes, against 0.92. Without silica, both were about twice as far off as predicting no change. Against internal photoemission, the conduction edges of insulators other than silica lay 0.5 eV too low on silicon, on average, and 0.5 eV too high on germanium. Barriers for holes were 0.7 eV too high on average, and Al₂O₃'s and HfO₂'s on silicon 0.9 to 2.3 eV too high. Nine of the alloy channels weren't compared, SiGe among them. The channel's gap, which the barrier for electrons subtracts, is unchecked, as are the density, the permittivity and the bonds.", "properties": {}}, "caveats": ["The potential feels no long-range field, and it sets where the ions near the interface end up, and so the interface's dipole. Melting eight pairs again in r²SCAN moved their mean barriers by up to 0.7 eV, and the standard errors leave that out.", "A stack has a gap if r²SCAN gives it over 0.3 eV at its one k-point. The others are averaged in, and the mean is unsound if they are the majority.", "By our own rule, a cell is partly crystallised if its cations' strongest Bragg peak is over half a perfect crystal's. Glassy ones have 0.15 to 0.4 of it, and some lie between.", "The hybrid's gaps of these glasses can miss those of real films by about 2 eV either way. Silica's is 9.9 eV against a measured 8.9 (Afanas'ev and Stesmans, 2000)."], "this_stack": {"electron_barrier_ev": 1.264, "hole_barrier_ev": 2.876, "r2scan_gap_at_one_k_point_ev": 1.252}, "mean_of_all_stacks": {"electron_barrier_ev": 1.386, "hole_barrier_ev": 2.753, "percent_with_a_gap": 100.0}, "partly_crystallised": false, "strongest_bragg_peak_of_the_cations": 0.156, "mean_atom_of_the_channel_faces": {"bonds_to_insulator_anions": 2.312, "bonds_to_insulator_cations": 0.25, "bonds_along_the_face": 0.0, "share_with_under_four_bonds": 0.0}, "largest_force_left_ev_angstrom": 0.244, "quench_ps": 13.8, "structure_from_learned_potential": {"lattice_angstrom": [[11.782, 0.0, 0.0], [0.0, 11.782, 0.0], [0.0, 0.0, 31.877]], "sites_fractional": [["Ga", 0.027, 0.0193, 0.4655], ["In", 0.2345, 0.2502, 0.4649], ["Ga", 0.9698, 0.5018, 0.4709], ["In", 0.2506, 0.7617, 0.48], ["Ga", 0.476, 0.9911, 0.4427], ["In", 0.7692, 0.2923, 0.465], ["Ga", 0.4658, 0.4715, 0.4633], ["In", 0.7137, 0.7292, 0.4605], ["As", 0.0995, 0.3774, 0.4186], ["As", 0.3649, 0.136, 0.4103], ["As", 0.1168, 0.8685, 0.4207], ["As", 0.3668, 0.624, 0.4224], ["As", 0.6099, 0.3774, 0.4169], ["As", 0.8863, 0.1334, 0.4223], ["As", 0.614, 0.8714, 0.41], ["As", 0.8634, 0.616, 0.4143], ["Ga", 0.0011, 0.25, 0.3709], ["In", 0.2405, 0.9907, 0.3691], ["Ga", 0.9934, 0.7463, 0.3727], ["In", 0.241, 0.4948, 0.3718], ["Ga", 0.4977, 0.2497, 0.3688], ["In", 0.757, 0.0072, 0.3707], ["Ga", 0.4916, 0.7412, 0.37], ["In", 0.7412, 0.4935, 0.3668], ["As", 0.1151, 0.125, 0.3234], ["As", 0.385, 0.375, 0.3234], ["As", 0.1151, 0.625, 0.3234], ["As", 0.385, 0.875, 0.3234], ["As", 0.6151, 0.125, 0.3234], ["As", 0.885, 0.375, 0.3234], ["As", 0.6151, 0.625, 0.3234], ["As", 0.885, 0.875, 0.3234], ["Ga", 0.0, 0.0, 0.2772], ["In", 0.25, 0.25, 0.2772], ["Ga", 0.0, 0.5, 0.2772], ["In", 0.25, 0.75, 0.2772], ["Ga", 0.5, 0.0, 0.2772], ["In", 0.75, 0.25, 0.2772], ["Ga", 0.5, 0.5, 0.2772], ["In", 0.75, 0.75, 0.2772], ["As", 0.1151, 0.375, 0.231], ["As", 0.385, 0.125, 0.231], ["As", 0.1151, 0.875, 0.231], ["As", 0.385, 0.625, 0.231], ["As", 0.6151, 0.375, 0.231], ["As", 0.885, 0.125, 0.231], ["As", 0.6151, 0.875, 0.231], ["As", 0.885, 0.625, 0.231], ["Ga", 0.0, 0.25, 0.1848], ["In", 0.25, 0.0, 0.1848], ["Ga", 0.0, 0.75, 0.1848], ["In", 0.25, 0.5, 0.1848], ["Ga", 0.5, 0.25, 0.1848], ["In", 0.75, 0.0, 0.1848], ["Ga", 0.5, 0.75, 0.1848], ["In", 0.75, 0.5, 0.1848], ["As", 0.1151, 0.125, 0.1386], ["As", 0.385, 0.375, 0.1386], ["As", 0.1151, 0.625, 0.1386], ["As", 0.385, 0.875, 0.1386], ["As", 0.6151, 0.125, 0.1386], ["As", 0.885, 0.375, 0.1386], ["As", 0.6151, 0.625, 0.1386], ["As", 0.885, 0.875, 0.1386], ["Ga", 0.0021, 0.9969, 0.094], ["In", 0.2516, 0.2518, 0.0899], ["Ga", 0.9945, 0.5062, 0.0927], ["In", 0.2561, 0.7427, 0.0929], ["Ga", 0.4992, 0.0022, 0.093], ["In", 0.7612, 0.2423, 0.0908], ["Ga", 0.5039, 0.4961, 0.0915], ["In", 0.7544, 0.7441, 0.0889], ["As", 0.1113, 0.3865, 0.0483], ["As", 0.3974, 0.1276, 0.0433], ["As", 0.1181, 0.8701, 0.0506], ["As", 0.383, 0.615, 0.043], ["As", 0.6326, 0.3811, 0.0467], ["As", 0.8959, 0.1127, 0.0451], ["As", 0.6139, 0.8809, 0.0449], ["As", 0.8806, 0.6121, 0.0397], ["Ga", 0.0004, 0.2607, 0.002], ["In", 0.2584, 0.9887, 0.0062], ["Ga", 0.0113, 0.7422, 0.0026], ["In", 0.2197, 0.5223, 0.9962], ["Ga", 0.5469, 0.2398, 0.0012], ["In", 0.7423, 0.0089, 0.9953], ["Ga", 0.473, 0.7714, 0.0047], ["In", 0.7599, 0.4608, 0.9838], ["Ti", 0.2416, 0.0357, 0.6418], ["O", 0.6357, 0.1326, 0.7872], ["O", 0.7846, 0.2869, 0.5902], ["O", 0.2388, 0.4844, 0.5748], ["O", 0.9346, 0.5109, 0.8399], ["Ti", 0.8935, 0.9212, 0.9236], ["O", 0.6963, 0.3565, 0.9312], ["O", 0.0874, 0.7454, 0.6225], ["Ti", 0.9525, 0.9481, 0.8278], ["Ti", 0.7112, 0.8496, 0.836], ["O", 0.4506, 0.5257, 0.5208], ["Ti", 0.8379, 0.6285, 0.861], ["O", 0.3467, 0.9146, 0.6754], ["Ti", 0.7999, 0.9079, 0.7347], ["Ti", 0.4635, 0.7184, 0.7803], ["O", 0.9747, 0.6555, 0.6786], ["O", 0.4431, 0.3223, 0.5695], ["O", 0.0367, 0.2648, 0.7336], ["Ti", 0.5789, 0.8634, 0.6061], ["O", 0.1493, 0.4965, 0.6872], ["O", 0.2221, 0.3056, 0.5303], ["O", 0.0192, 0.9636, 0.8829], ["O", 0.7334, 0.1744, 0.8779], ["O", 0.2516, 0.9102, 0.5986], ["O", 0.6518, 0.2572, 0.5146], ["Ti", 0.426, 0.9846, 0.5244], ["Ti", 0.2088, 0.9413, 0.7819], ["O", 0.6468, 0.9708, 0.8557], ["O", 0.9674, 0.104, 0.8172], ["Ti", 0.1389, 0.3849, 0.7292], ["O", 0.108, 0.6497, 0.9688], ["O", 0.4623, 0.0392, 0.8225], ["O", 0.3452, 0.8441, 0.9807], ["O", 0.919, 0.2492, 0.8991], ["O", 0.922, 0.7934, 0.5743], ["O", 0.2327, 0.983, 0.8362], ["O", 0.2384, 0.0672, 0.7537], ["O", 0.8157, 0.6869, 0.6284], ["Ti", 0.6072, 0.1336, 0.8552], ["O", 0.6535, 0.9578, 0.7224], ["Ti", 0.3797, 0.9224, 0.8436], ["O", 0.7204, 0.8719, 0.5874], ["O", 0.1759, 0.5826, 0.8594], ["O", 0.21, 0.7335, 0.7064], ["O", 0.3355, 0.7238, 0.5415], ["O", 0.8534, 0.0574, 0.9437], ["O", 0.8124, 0.9264, 0.7938], ["Ti", 0.0131, 0.2215, 0.8601], ["Ti", 0.9363, 0.1911, 0.7654], ["Ti", 0.8276, 0.4042, 0.805], ["O", 0.1809, 0.8152, 0.9055], ["O", 0.9712, 0.4983, 0.5761], ["O", 0.358, 0.1213, 0.5321], ["Ti", 0.3475, 0.6123, 0.8606], ["O", 0.8989, 0.063, 0.731], ["Ti", 0.5853, 0.4519, 0.8321], ["O", 0.6983, 0.277, 0.6935], ["Ti", 0.4877, 0.2147, 0.5312], ["Ti", 0.1023, 0.424, 0.5545], ["O", 0.5131, 0.7469, 0.9474], ["O", 0.1067, 0.0299, 0.6691], ["Ti", 0.8421, 0.5517, 0.6697], ["O", 0.9016, 0.879, 0.6904], ["O", 0.1255, 0.1202, 0.4921], ["O", 0.4559, 0.0253, 0.7353], ["O", 0.5171, 0.1419, 0.9012], ["Ti", 0.1882, 0.3056, 0.921], ["O", 0.4012, 0.3366, 0.4869], ["O", 0.5889, 0.6136, 0.7872], ["O", 0.9669, 0.842, 0.9618], ["O", 0.1178, 0.2416, 0.9653], ["O", 0.1312, 0.7764, 0.5345], ["Ti", 0.9356, 0.786, 0.6388], ["O", 0.302, 0.6489, 0.9191], ["O", 0.3644, 0.9105, 0.4791], ["Ti", 0.9532, 0.0412, 0.6731], ["O", 0.2155, 0.1366, 0.6009], ["Ti", 0.347, 0.1687, 0.7264], ["O", 0.1385, 0.1501, 0.884], ["O", 0.1095, 0.357, 0.8708], ["O", 0.3461, 0.9495, 0.9002], ["O", 0.557, 0.7103, 0.4922], ["O", 0.8413, 0.5072, 0.767], ["O", 0.469, 0.3183, 0.9617], ["O", 0.5224, 0.803, 0.6587], ["Ti", 0.7567, 0.7151, 0.5716], ["O", 0.566, 0.0022, 0.6387], ["O", 0.1334, 0.4592, 0.7796], ["O", 0.6671, 0.1615, 0.9753], ["O", 0.8957, 0.1745, 0.6551], ["O", 0.9935, 0.6602, 0.4814], ["O", 0.5649, 0.1357, 0.5713], ["O", 0.099, 0.4763, 0.5031], ["Ti", 0.3509, 0.7621, 0.68], ["Ti", 0.6659, 0.7331, 0.932], ["Ti", 0.22, 0.7711, 0.5859], ["O", 0.901, 0.4108, 0.686], ["Ti", 0.8126, 0.3109, 0.6572], ["O", 0.7602, 0.7625, 0.7394], ["O", 0.3394, 0.853, 0.7889], ["O", 0.9684, 0.318, 0.8123], ["Ti", 0.4866, 0.6776, 0.5384], ["O", 0.7366, 0.6088, 0.9482], ["O", 0.5724, 0.8439, 0.7952], ["O", 0.8718, 0.3178, 0.9767], ["O", 0.4816, 0.8855, 0.5628], ["O", 0.9717, 0.6742, 0.891], ["Ti", 0.1361, 0.6434, 0.6705], ["O", 0.5358, 0.0525, 0.4932], ["O", 0.8614, 0.4104, 0.5013], ["O", 0.5569, 0.3089, 0.8521], ["O", 0.4108, 0.7665, 0.8654], ["O", 0.2882, 0.6851, 0.634], ["Ti", 0.7093, 0.1799, 0.5603], ["O", 0.058, 0.8924, 0.7925], ["O", 0.2645, 0.3022, 0.7294], ["O", 0.8047, 0.2686, 0.7688], ["O", 0.4626, 0.5108, 0.8646], ["O", 0.2167, 0.4434, 0.94], ["O", 0.9539, 0.9194, 0.5033], ["Ti", 0.3498, 0.7975, 0.9237], ["O", 0.8485, 0.8698, 0.8668], ["Ti", 0.5573, 0.0007, 0.7761], ["O", 0.3569, 0.6268, 0.8039], ["O", 0.731, 0.4861, 0.848], ["O", 0.0328, 0.0477, 0.5631], ["O", 0.8132, 0.6926, 0.8126], ["Ti", 0.173, 0.0003, 0.8987], ["O", 0.1745, 0.0185, 0.952], ["Ti", 0.908, 0.9688, 0.5649], ["O", 0.9192, 0.9523, 0.6236], ["Ti", 0.1315, 0.1683, 0.5538], ["O", 0.6388, 0.393, 0.7815], ["Ti", 0.3444, 0.4104, 0.5433], ["Ti", 0.0838, 0.4708, 0.8329], ["O", 0.5913, 0.7013, 0.5819], ["O", 0.0355, 0.2799, 0.5659], ["O", 0.3265, 0.2731, 0.8967], ["Ti", 0.6353, 0.2638, 0.7473], ["O", 0.8023, 0.0677, 0.5453], ["O", 0.4387, 0.7164, 0.7261], ["Ti", 0.7298, 0.6223, 0.7592], ["Ti", 0.8319, 0.4427, 0.5679], ["Ti", 0.472, 0.2879, 0.9068], ["O", 0.3342, 0.1332, 0.6727], ["O", 0.7832, 0.4601, 0.6273], ["Ti", 0.5169, 0.9457, 0.6852], ["O", 0.7992, 0.7501, 0.5162], ["O", 0.7471, 0.561, 0.5553], ["O", 0.7426, 0.8621, 0.9456], ["O", 0.6883, 0.7205, 0.8749], ["Ti", 0.1208, 0.6751, 0.9098], ["Ti", 0.9746, 0.7682, 0.5182], ["O", 0.7246, 0.5716, 0.7042], ["O", 0.4881, 0.2439, 0.736], ["Ti", 0.7785, 0.2328, 0.9329]]}, "structure_after_r2scan": {"lattice_angstrom": [[11.782, 0.0, 0.0], [0.0, 11.782, 0.0], [0.0, 0.0, 31.877]], "sites_fractional": [["Ga", 0.0383, 0.0198, 0.4647], ["In", 0.2384, 0.256, 0.4635], ["Ga", 0.977, 0.4951, 0.4706], ["In", 0.2535, 0.7567, 0.4791], ["Ga", 0.4756, 0.9916, 0.4462], ["In", 0.7736, 0.2902, 0.465], ["Ga", 0.4713, 0.4749, 0.4619], ["In", 0.7211, 0.7345, 0.4605], ["As", 0.1015, 0.3771, 0.417], ["As", 0.3693, 0.1359, 0.4113], ["As", 0.1211, 0.8663, 0.4201], ["As", 0.3722, 0.6269, 0.4229], ["As", 0.614, 0.3759, 0.4171], ["As", 0.8917, 0.1329, 0.4228], ["As", 0.6146, 0.8754, 0.4117], ["As", 0.868, 0.6168, 0.4159], ["Ga", 0.0005, 0.2494, 0.37], ["In", 0.2429, 0.9923, 0.3692], ["Ga", 0.9948, 0.747, 0.3725], ["In", 0.245, 0.4988, 0.3719], ["Ga", 0.4996, 0.2497, 0.3689], ["In", 0.7581, 0.0087, 0.3712], ["Ga", 0.4946, 0.7443, 0.3702], ["In", 0.7439, 0.4967, 0.3675], ["As", 0.1151, 0.125, 0.3234], ["As", 0.385, 0.375, 0.3234], ["As", 0.1151, 0.625, 0.3234], ["As", 0.385, 0.875, 0.3234], ["As", 0.6151, 0.125, 0.3234], ["As", 0.885, 0.375, 0.3234], ["As", 0.6151, 0.625, 0.3234], ["As", 0.885, 0.875, 0.3234], ["Ga", 0.0, 0.0, 0.2772], ["In", 0.25, 0.25, 0.2772], ["Ga", 0.0, 0.5, 0.2772], ["In", 0.25, 0.75, 0.2772], ["Ga", 0.5, 0.0, 0.2772], ["In", 0.75, 0.25, 0.2772], ["Ga", 0.5, 0.5, 0.2772], ["In", 0.75, 0.75, 0.2772], ["As", 0.1151, 0.375, 0.231], ["As", 0.385, 0.125, 0.231], ["As", 0.1151, 0.875, 0.231], ["As", 0.385, 0.625, 0.231], ["As", 0.6151, 0.375, 0.231], ["As", 0.885, 0.125, 0.231], ["As", 0.6151, 0.875, 0.231], ["As", 0.885, 0.625, 0.231], ["Ga", 0.0, 0.25, 0.1848], ["In", 0.25, 0.0, 0.1848], ["Ga", 0.0, 0.75, 0.1848], ["In", 0.25, 0.5, 0.1848], ["Ga", 0.5, 0.25, 0.1848], ["In", 0.75, 0.0, 0.1848], ["Ga", 0.5, 0.75, 0.1848], ["In", 0.75, 0.5, 0.1848], ["As", 0.1151, 0.125, 0.1386], ["As", 0.385, 0.375, 0.1386], ["As", 0.1151, 0.625, 0.1386], ["As", 0.385, 0.875, 0.1386], ["As", 0.6151, 0.125, 0.1386], ["As", 0.885, 0.375, 0.1386], ["As", 0.6151, 0.625, 0.1386], ["As", 0.885, 0.875, 0.1386], ["Ga", 0.0029, 0.9969, 0.094], ["In", 0.2562, 0.2477, 0.0901], ["Ga", 0.9949, 0.5063, 0.0928], ["In", 0.2593, 0.7393, 0.0929], ["Ga", 0.5012, 0.0013, 0.0922], ["In", 0.7631, 0.2408, 0.0907], ["Ga", 0.5058, 0.4945, 0.0913], ["In", 0.7548, 0.7438, 0.0892], ["As", 0.1148, 0.3834, 0.0498], ["As", 0.4029, 0.1293, 0.0417], ["As", 0.123, 0.8725, 0.052], ["As", 0.3858, 0.6109, 0.0423], ["As", 0.6371, 0.3812, 0.0466], ["As", 0.8996, 0.113, 0.0441], ["As", 0.618, 0.8813, 0.0448], ["As", 0.8835, 0.6142, 0.0399], ["Ga", 0.0092, 0.261, 0.0013], ["In", 0.2648, 0.9857, 0.0064], ["Ga", 0.0161, 0.7489, 0.0046], ["In", 0.2172, 0.5187, 0.9969], ["Ga", 0.5542, 0.2421, 0.9993], ["In", 0.7479, 0.0077, 0.9938], ["Ga", 0.4807, 0.7669, 0.0048], ["In", 0.7688, 0.4625, 0.9847], ["Ti", 0.2536, 0.0328, 0.6419], ["O", 0.6448, 0.1332, 0.7884], ["O", 0.8023, 0.2853, 0.5896], ["O", 0.2524, 0.4799, 0.5727], ["O", 0.9478, 0.5064, 0.8368], ["Ti", 0.9034, 0.9247, 0.9237], ["O", 0.7053, 0.3593, 0.9311], ["O", 0.1021, 0.7463, 0.6224], ["Ti", 0.9676, 0.943, 0.8277], ["Ti", 0.7257, 0.8483, 0.8375], ["O", 0.4645, 0.5256, 0.5208], ["Ti", 0.8529, 0.6222, 0.8609], ["O", 0.3576, 0.9039, 0.678], ["Ti", 0.815, 0.906, 0.735], ["Ti", 0.4805, 0.7157, 0.7821], ["O", 0.9885, 0.6498, 0.6766], ["O", 0.4578, 0.3184, 0.5684], ["O", 0.0514, 0.2592, 0.732], ["Ti", 0.5911, 0.8601, 0.6073], ["O", 0.1621, 0.4879, 0.684], ["O", 0.2366, 0.2969, 0.5314], ["O", 0.0315, 0.9705, 0.8833], ["O", 0.7353, 0.1742, 0.8797], ["O", 0.2697, 0.9116, 0.5976], ["O", 0.6607, 0.2421, 0.515], ["Ti", 0.415, 0.971, 0.528], ["Ti", 0.2235, 0.939, 0.7833], ["O", 0.6634, 0.9713, 0.8564], ["O", 0.9829, 0.0988, 0.8159], ["Ti", 0.1539, 0.3784, 0.7267], ["O", 0.1154, 0.6557, 0.9741], ["O", 0.4768, 0.0332, 0.8251], ["O", 0.3519, 0.8408, 0.9814], ["O", 0.9283, 0.2483, 0.8968], ["O", 0.9347, 0.7899, 0.5739], ["O", 0.2438, 0.9848, 0.8371], ["O", 0.2539, 0.0658, 0.7552], ["O", 0.8285, 0.6846, 0.628], ["Ti", 0.6095, 0.1396, 0.8552], ["O", 0.6668, 0.9533, 0.7239], ["Ti", 0.3896, 0.9197, 0.8462], ["O", 0.7334, 0.8712, 0.5908], ["O", 0.1972, 0.5774, 0.8575], ["O", 0.2227, 0.7188, 0.7063], ["O", 0.3469, 0.7259, 0.5416], ["O", 0.8623, 0.0612, 0.9433], ["O", 0.8278, 0.9234, 0.7945], ["Ti", 0.0225, 0.2192, 0.8581], ["Ti", 0.9499, 0.187, 0.7642], ["Ti", 0.839, 0.4005, 0.8016], ["O", 0.1902, 0.7966, 0.9096], ["O", 0.9864, 0.4858, 0.5785], ["O", 0.3644, 0.1117, 0.542], ["Ti", 0.3656, 0.6059, 0.8641], ["O", 0.9135, 0.0553, 0.7312], ["Ti", 0.6007, 0.457, 0.8301], ["O", 0.7082, 0.2777, 0.6916], ["Ti", 0.5026, 0.1941, 0.5379], ["Ti", 0.1172, 0.412, 0.5547], ["O", 0.5291, 0.7418, 0.9498], ["O", 0.1211, 0.0232, 0.6711], ["Ti", 0.8524, 0.5491, 0.6679], ["O", 0.9119, 0.8755, 0.6895], ["O", 0.1377, 0.1196, 0.4916], ["O", 0.4688, 0.0182, 0.7375], ["O", 0.5095, 0.1625, 0.8979], ["Ti", 0.187, 0.3221, 0.9183], ["O", 0.395, 0.3472, 0.4838], ["O", 0.6054, 0.6086, 0.7881], ["O", 0.9704, 0.8476, 0.9636], ["O", 0.1335, 0.2556, 0.965], ["O", 0.1413, 0.7754, 0.5352], ["Ti", 0.9496, 0.7823, 0.6382], ["O", 0.3198, 0.6347, 0.9215], ["O", 0.3601, 0.9085, 0.4792], ["Ti", 0.967, 0.0367, 0.6728], ["O", 0.2225, 0.1412, 0.6057], ["Ti", 0.3622, 0.1628, 0.7267], ["O", 0.1553, 0.1616, 0.8852], ["O", 0.1164, 0.3576, 0.8655], ["O", 0.3481, 0.9485, 0.902], ["O", 0.5654, 0.7136, 0.4927], ["O", 0.8598, 0.5052, 0.7646], ["O", 0.4837, 0.3283, 0.9599], ["O", 0.5369, 0.7958, 0.6597], ["Ti", 0.7689, 0.7164, 0.5711], ["O", 0.5737, 0.9964, 0.641], ["O", 0.1465, 0.4544, 0.7768], ["O", 0.6731, 0.1621, 0.9739], ["O", 0.9076, 0.1701, 0.6555], ["O", 0.0059, 0.6505, 0.4842], ["O", 0.5893, 0.1328, 0.5776], ["O", 0.1041, 0.4603, 0.5035], ["Ti", 0.3634, 0.7532, 0.6809], ["Ti", 0.6774, 0.7333, 0.9323], ["Ti", 0.2332, 0.7713, 0.5853], ["O", 0.9138, 0.4077, 0.684], ["Ti", 0.8248, 0.3086, 0.6558], ["O", 0.7765, 0.7594, 0.7403], ["O", 0.3515, 0.8492, 0.7921], ["O", 0.9738, 0.309, 0.81], ["Ti", 0.4976, 0.6767, 0.5386], ["O", 0.752, 0.6101, 0.9484], ["O", 0.5878, 0.8397, 0.7971], ["O", 0.8809, 0.3182, 0.9761], ["O", 0.4958, 0.8828, 0.5635], ["O", 0.9888, 0.6543, 0.8933], ["Ti", 0.1499, 0.6359, 0.6682], ["O", 0.5283, 0.0461, 0.4994], ["O", 0.8673, 0.4049, 0.503], ["O", 0.5718, 0.3128, 0.8482], ["O", 0.4161, 0.7643, 0.8687], ["O", 0.3015, 0.6825, 0.6331], ["Ti", 0.7302, 0.1757, 0.5605], ["O", 0.0742, 0.8862, 0.7932], ["O", 0.2802, 0.2977, 0.7281], ["O", 0.8165, 0.2622, 0.765], ["O", 0.4841, 0.5047, 0.8693], ["O", 0.1714, 0.4739, 0.935], ["O", 0.9688, 0.9176, 0.5027], ["Ti", 0.3423, 0.7933, 0.9249], ["O", 0.8682, 0.8615, 0.8672], ["Ti", 0.5727, 0.9979, 0.7775], ["O", 0.3816, 0.6201, 0.8069], ["O", 0.7463, 0.4831, 0.8469], ["O", 0.0626, 0.0322, 0.5628], ["O", 0.8298, 0.6883, 0.813], ["Ti", 0.1823, 0.0105, 0.8993], ["O", 0.1773, 0.02, 0.9528], ["Ti", 0.9315, 0.9652, 0.5642], ["O", 0.9384, 0.9481, 0.6231], ["Ti", 0.1501, 0.162, 0.5541], ["O", 0.6601, 0.3935, 0.7796], ["Ti", 0.3596, 0.4058, 0.5413], ["Ti", 0.0998, 0.4774, 0.8299], ["O", 0.6048, 0.6998, 0.5816], ["O", 0.0481, 0.2672, 0.5654], ["O", 0.332, 0.3221, 0.8987], ["Ti", 0.6497, 0.2631, 0.7459], ["O", 0.827, 0.0665, 0.5455], ["O", 0.4533, 0.7168, 0.728], ["Ti", 0.7466, 0.6191, 0.7586], ["Ti", 0.8465, 0.4404, 0.5669], ["Ti", 0.4824, 0.3141, 0.9044], ["O", 0.3525, 0.1225, 0.6736], ["O", 0.7896, 0.458, 0.6266], ["Ti", 0.5282, 0.9356, 0.687], ["O", 0.8092, 0.7578, 0.5159], ["O", 0.7681, 0.5649, 0.5548], ["O", 0.7504, 0.8662, 0.9449], ["O", 0.701, 0.7186, 0.8748], ["Ti", 0.1335, 0.6455, 0.9145], ["Ti", 0.9842, 0.7651, 0.5175], ["O", 0.7372, 0.5694, 0.7037], ["O", 0.5021, 0.2401, 0.7366], ["Ti", 0.7863, 0.2346, 0.9329]]}, "definitions": "The barrier for holes is the channel's valence edge less the insulator's, and that for electrons is the insulator's conduction edge less the channel's. By our own rule, the glass's valence edge passes over one filled level for every 20 anions, which in oxides usually puts it 0.2 to 0.7 eV under the highest, and with nitrogen can put it further. Its conduction edge passes over up to as many empty levels that are spread over fewer than ten atoms.", "run_times": ["r²SCAN and HSE06 on the channel's crystal in our DFT code (8 atoms): 279 s on 16 vCPUs (AMD EPYC).", "melt, quench and vibrations of the glass with PET-MAD, 6 runs (105 atoms): 1,273 to 3,228 s each on 4 vCPUs (AMD EPYC, Intel Xeon).", "r²SCAN relaxation of the glass in our DFT code, 6 runs (105 atoms): 143 to 1,404 s each on 16 vCPUs (AMD EPYC, Intel Xeon).", "levels of the glass in our DFT code, once with HSE06 and twice with dielectric-dependent PBE0, 6 runs (105 atoms): 282 to 732 s each on 16 vCPUs (AMD EPYC).", "melt and quench of the insulator on the channel with PET-MAD, 10 runs (244 atoms): 633 to 1,778 s each on 16 vCPUs (AMD EPYC, Intel Xeon).", "r²SCAN relaxation of the stack in our DFT code, 10 runs (244 atoms): 227 to 1,178 s each on 16 vCPUs (AMD EPYC, Intel Xeon)."]}